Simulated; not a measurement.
{"material": "amorphous SiO₂/largely crystalline HfO₂ with an oxide layer of 75% Ga and 25% C", "family": "dipole layers between amorphous silica and largely crystalline hafnia", "design": {"dopant": "C", "codopant": "Ga", "share": 75}, "added_cations_1e14_per_cm2": {"C": 1.81, "Ga": 5.44}, "method": "Learned potentials made this structure. NEP89 quenched the two films, and PET-MAD relaxed them, and then, with every mass set to 25 u, melted the middle of the stack at 5000 K, held it at 3200 K for 4.5 ps, cooled it to 1400 K in 9 ps and then to 100 K, and relaxed it. r²SCAN at 500 eV (PAW, Γ point, dipole correction) then relaxed it for up to 12 steps, towards 0.12 eV/Å. Atoms tagged 0 stayed where the potentials put them, and those tagged 2 moved as one body. The undoped stacks' and crystalline oxides' values were calculated beforehand in the DFT code, with the same PAW files. A threshold shift is the vacuum step of a blank, which is the same stack with a layer of HfO₂, less this stack's. In trials with C alone, no chain of bonds joined the silica to the hafnia in 12 of 16 cells. The shift of such a cell is that of two separate faces with the oxide between them, and not of a bonded gate stack. About half of the carbon was free CO₂.", "check_against_measurements": "This method missed its check: for six elements, differences between mean shifts were 0.32 V off, where 0.25 was allowed and predicting no change gives 0.44. That supports a large change's direction, and not its size. The other quantities are unchecked. No measured shift was compared for C. No measured shift was compared for Ga.", "limits": "There is no silicon channel, gate metal or fixed charge, and the layer was put at the interface by hand. The potentials have no explicit long-range electrostatics. PET-MAD's energies favour large dipoles more than r²SCAN's do, so it probably exaggerates differences between layers. The slab's free faces can set its gap. The melt's height is fixed by an assumed volume for each oxide, which the added thickness mostly repeats.", "note": "This is one small glass. Its step scatters from glass to glass by 0.6 to 1.2 V, depending on the layer, so only the mean of many is a prediction. A state's shares are as the DFT code divides it among the atoms, and another division would give other shares.", "zero_of_the_shifts": "The blank only adds HfO₂ to HfO₂, which should shift nothing, yet its vacuum step lies 0.26 ± 0.05 V from that of the stack with no layer, for an unknown cause. So the zero of these shifts is unsure by about that much, and those from the blank were mostly more negative than the measured ones.", "threshold_shift_of_all_cells_V": {"mean": 0.051, "standard_error": 0.082, "cells": 126, "mean_from_the_stack_with_no_layer": 0.314}, "r2SCAN": {"vacuum_step_hafnia_less_silica_eV": 0.051, "slab_gap_eV": 3.258, "highest_filled_state_shares": {"Si": 0.0, "O": 0.96, "Hf": 0.04, "Ga": 0.0, "C": 0.0}, "lowest_empty_state_shares": {"Si": 0.43, "O": 0.55, "Hf": 0.0, "Ga": 0.01, "C": 0.01}, "threshold_shift_V": -1.829, "largest_force_left_eV_per_angstrom": 0.379, "dopants": {"C": {"effective_coordination_number": 2.46, "oxygen_bond_angstrom": 1.221, "share_of_its_oxygens_on_Si": 0.0, "share_of_its_oxygens_on_Hf": 0.8}, "Ga": {"effective_coordination_number": 4.17, "oxygen_bond_angstrom": 1.865, "share_of_its_oxygens_on_Si": 0.27, "share_of_its_oxygens_on_Hf": 0.82}}, "Si_O_Si_bridges": 42, "oxygens_on_one_Si": 11, "O_O_bonds": 0}, "structure_from_the_learned_potentials": {"cell_angstrom": [10.5, 10.5, 29.0], "elements": "Si O O Si O O O O O O O O O O Si O O O O Si O Si O Si O O O Si O O Si O Si Si O O O O O Si O O Si Si Si Si Si O O O O O O Si Si O O O Si Si Si Si O O O O O O Si Si O O O O O Hf O O Hf Hf O O O Hf Hf O Hf O Hf O O Hf O O O O O O O O O O Hf Hf O Hf O Hf Hf Hf O O Hf O O O O O O O O Hf O O O O O O Hf O O Hf O Hf Hf O Hf O Hf Hf Hf O O O O Ga Ga O Ga O O O O O Ga O O O O C Ga Ga O C O", "tags": "011000001100101101111111010100100110011011101011111001101100001100000110122221121212221222111222221221211121111121112211121121211222111122212122111111111111111111111", "positions_angstrom": [[5.218, 5.362, 7.992], [0.832, 6.189, 11.826], [7.908, 3.809, 9.144], [4.324, 3.213, 6.103], [1.137, 1.319, 5.919], [6.629, 0.207, 6.122], [0.399, 10.289, 8.073], [4.559, 6.758, 7.433], [1.671, 4.631, 9.82], [2.412, 1.214, 12.801], [2.836, 3.386, 5.462], [2.194, 7.564, 6.649], [0.933, 8.469, 9.947], [7.838, 1.337, 8.239], [1.34, 3.098, 9.318], [7.735, 6.682, 9.052], [4.456, 1.588, 6.232], [8.906, 9.167, 9.472], [5.658, 2.076, 18.799], [9.716, 1.524, 11.97], [5.212, 5.33, 9.623], [2.548, 8.617, 10.03], [2.808, 9.981, 10.869], [5.845, 2.043, 12.055], [0.028, 6.51, 5.501], [9.224, 0.646, 13.244], [10.154, 7.907, 7.654], [9.692, 6.158, 11.591], [5.563, 3.87, 5.227], [4.366, 4.037, 7.526], [1.954, 0.841, 11.325], [4.326, 9.26, 6.281], [7.028, 4.199, 5.929], [8.625, 5.278, 8.903], [8.682, 7.474, 11.376], [3.38, 8.829, 8.645], [7.637, 2.713, 6.137], [2.903, 7.118, 10.5], [5.202, 1.466, 13.396], [1.472, 2.885, 6.198], [3.432, 5.034, 11.692], [6.512, 8.885, 9.934], [5.996, 10.373, 9.633], [0.607, 7.782, 6.331], [2.162, 5.718, 10.952], [0.201, 0.11, 6.452], [7.942, 7.983, 10.007], [5.067, 3.123, 11.134], [0.358, 0.56, 11.274], [6.07, 5.316, 12.214], [7.199, 2.788, 12.593], [1.792, 2.91, 7.789], [9.182, 0.542, 6.14], [4.966, 4.757, 11.168], [8.675, 2.374, 9.33], [9.522, 5.233, 7.55], [5.97, 0.775, 10.909], [2.173, 2.045, 10.233], [10.381, 8.952, 8.886], [7.81, 1.194, 6.637], [5.103, 0.162, 6.674], [3.623, 8.076, 7.22], [10.245, 2.712, 9.15], [8.578, 1.622, 10.751], [5.194, 0.178, 8.281], [0.514, 9.245, 5.617], [6.644, 5.122, 7.224], [0.252, 3.848, 5.725], [9.777, 5.136, 5.963], [1.851, 9.74, 16.426], [10.297, 2.969, 12.396], [8.309, 4.967, 5.241], [2.842, 1.712, 19.02], [5.413, 8.465, 21.948], [5.414, 5.746, 21.764], [1.916, 7.0, 23.345], [1.915, 5.746, 21.764], [0.18, 6.916, 19.215], [8.857, 5.37, 19.551], [5.411, 1.745, 23.337], [8.353, 10.276, 19.227], [3.661, 0.452, 23.702], [2.095, 8.299, 15.791], [7.162, 9.582, 22.234], [0.163, 4.337, 22.251], [1.91, 3.22, 21.955], [9.618, 8.747, 18.58], [7.16, 2.892, 23.771], [8.91, 1.745, 23.34], [8.913, 3.223, 21.958], [3.581, 9.868, 19.831], [1.819, 3.483, 19.293], [0.909, 3.269, 17.497], [7.162, 8.146, 23.767], [1.906, 0.496, 21.75], [8.917, 5.751, 21.77], [8.91, 0.498, 21.751], [1.915, 8.467, 21.947], [5.922, 9.531, 18.012], [0.161, 2.891, 23.773], [5.411, 0.494, 21.75], [3.2, 10.483, 16.864], [3.663, 4.335, 22.244], [1.729, 0.156, 19.656], [8.138, 7.299, 18.878], [5.212, 4.053, 19.035], [3.664, 8.148, 23.766], [9.535, 3.132, 16.782], [2.338, 4.245, 16.129], [9.421, 10.132, 14.89], [0.994, 0.174, 15.31], [3.598, 4.226, 20.162], [5.414, 6.998, 23.346], [3.6, 5.567, 15.48], [8.975, 4.774, 17.699], [0.872, 9.761, 17.785], [7.16, 0.45, 23.706], [3.666, 5.703, 23.718], [0.006, 7.214, 17.084], [5.716, 5.788, 17.884], [3.56, 3.924, 17.727], [3.664, 9.583, 22.23], [7.134, 4.461, 20.03], [8.827, 1.197, 16.121], [7.164, 5.703, 23.724], [0.121, 9.517, 20.17], [8.914, 8.469, 21.956], [6.429, 7.027, 15.698], [7.45, 0.632, 17.505], [5.413, 3.219, 21.952], [0.171, 5.704, 23.727], [1.91, 1.745, 23.338], [8.522, 2.19, 18.419], [4.454, 0.51, 18.339], [7.3, 4.436, 13.598], [5.953, 4.008, 15.073], [0.165, 9.585, 22.232], [0.158, 0.45, 23.707], [8.916, 7.002, 23.352], [6.718, 7.739, 17.498], [7.163, 4.337, 22.249], [5.835, 1.169, 16.378], [3.661, 2.892, 23.767], [0.168, 8.148, 23.766], [9.601, 5.387, 10.181], [10.334, 4.153, 13.889], [5.288, 5.59, 16.022], [0.459, 1.766, 19.832], [9.199, 1.305, 19.961], [8.347, 9.204, 16.869], [10.02, 8.342, 14.5], [8.785, 3.901, 14.972], [1.525, 5.725, 17.862], [7.206, 9.584, 14.318], [0.725, 7.218, 15.24], [9.093, 5.401, 12.89], [5.28, 8.779, 13.324], [0.884, 5.448, 14.882], [0.773, 2.964, 15.021], [6.231, 9.17, 13.831], [1.91, 1.634, 14.458], [5.12, 2.244, 15.085], [0.081, 4.373, 20.098], [0.622, 6.561, 18.043], [3.302, 2.564, 15.276]]}, "structure_after_r2SCAN": {"cell_angstrom": [10.5, 10.5, 29.0], "elements": "Si O O Si O O O O O O O O O O Si O O O O Si O Si O Si O O O Si O O Si O Si Si O O O O O Si O O Si Si Si Si Si O O O O O O Si Si O O O Si Si Si Si O O O O O O Si Si O O O O O Hf O O Hf Hf O O O Hf Hf O Hf O Hf O O Hf O O O O O O O O O O Hf Hf O Hf O Hf Hf Hf O O Hf O O O O O O O O Hf O O O O O O Hf O O Hf O Hf Hf O Hf O Hf Hf Hf O O O O Ga Ga O Ga O O O O O Ga O O O O C Ga Ga O C O", "tags": "011000001100101101111111010100100110011011101011111001101100001100000110122221121212221222111222221221211121111121112211121121211222111122212122111111111111111111111", "positions_angstrom": [[5.218, 5.362, 7.992], [0.777, 6.157, 11.825], [7.885, 3.814, 9.129], [4.324, 3.213, 6.103], [1.137, 1.319, 5.919], [6.629, 0.207, 6.122], [0.399, 10.289, 8.073], [4.559, 6.758, 7.433], [1.615, 4.599, 9.816], [2.246, 1.05, 12.676], [2.836, 3.386, 5.462], [2.194, 7.564, 6.649], [0.934, 8.385, 9.898], [7.838, 1.337, 8.239], [1.3, 3.076, 9.307], [7.719, 6.671, 9.018], [4.456, 1.588, 6.232], [8.903, 9.126, 9.477], [5.352, 1.539, 18.586], [9.637, 1.248, 11.771], [5.183, 5.325, 9.614], [2.539, 8.542, 10.006], [2.804, 9.914, 10.805], [5.8, 2.032, 12.002], [0.028, 6.51, 5.501], [9.112, 0.241, 12.913], [10.154, 7.907, 7.654], [9.623, 6.111, 11.613], [5.563, 3.87, 5.227], [4.366, 4.037, 7.526], [1.88, 0.732, 11.182], [4.326, 9.26, 6.281], [7.028, 4.199, 5.929], [8.612, 5.276, 8.896], [8.605, 7.425, 11.384], [3.38, 8.829, 8.645], [7.637, 2.713, 6.137], [2.883, 7.051, 10.483], [5.084, 1.234, 13.189], [1.472, 2.885, 6.198], [3.364, 4.975, 11.684], [6.497, 8.849, 9.931], [5.951, 10.325, 9.64], [0.607, 7.782, 6.331], [2.107, 5.674, 10.959], [0.201, 0.11, 6.452], [7.92, 7.952, 9.999], [4.982, 3.094, 11.079], [0.302, 0.376, 10.992], [5.965, 5.312, 12.203], [7.064, 2.823, 12.598], [1.792, 2.91, 7.789], [9.182, 0.542, 6.14], [4.904, 4.721, 11.152], [8.636, 2.374, 9.3], [9.522, 5.233, 7.55], [5.965, 0.789, 10.84], [2.129, 1.991, 10.176], [10.381, 8.952, 8.886], [7.81, 1.194, 6.637], [5.103, 0.162, 6.674], [3.623, 8.076, 7.22], [10.21, 2.701, 9.123], [8.477, 1.53, 10.649], [5.194, 0.178, 8.281], [0.514, 9.245, 5.617], [6.644, 5.122, 7.224], [0.252, 3.848, 5.725], [9.777, 5.136, 5.963], [1.739, 9.217, 15.998], [10.254, 2.666, 12.207], [8.309, 4.967, 5.241], [2.564, 1.104, 18.496], [5.127, 7.865, 21.501], [5.128, 5.146, 21.316], [1.63, 6.401, 22.898], [1.629, 5.147, 21.316], [0.012, 6.355, 18.749], [8.616, 4.89, 19.136], [5.125, 1.145, 22.89], [8.141, 9.667, 18.74], [3.375, -0.148, 23.254], [2.0, 7.81, 15.315], [6.876, 8.983, 21.787], [-0.123, 3.738, 21.804], [1.624, 2.62, 21.508], [9.463, 8.189, 18.085], [6.873, 2.293, 23.324], [8.624, 1.145, 22.892], [8.626, 2.624, 21.511], [3.372, 9.285, 19.395], [1.434, 2.762, 19.1], [0.792, 2.87, 17.242], [6.876, 7.547, 23.32], [1.62, -0.103, 21.303], [8.63, 5.152, 21.322], [8.623, -0.102, 21.303], [1.628, 7.867, 21.5], [5.78, 8.94, 17.463], [-0.126, 2.292, 23.326], [5.125, -0.106, 21.302], [3.08, 9.979, 16.383], [3.376, 3.735, 21.797], [1.533, -0.472, 19.215], [7.968, 6.794, 18.377], [5.018, 3.507, 18.762], [3.378, 7.549, 23.319], [9.402, 2.611, 16.427], [2.183, 3.894, 15.812], [9.29, 9.614, 14.496], [0.805, -0.332, 14.963], [3.262, 3.555, 19.68], [5.127, 6.399, 22.899], [3.375, 5.239, 15.08], [8.789, 4.228, 17.347], [0.768, 9.18, 17.358], [6.873, -0.149, 23.259], [3.38, 5.104, 23.271], [-0.138, 6.679, 16.614], [5.538, 5.558, 17.661], [3.937, 3.619, 17.074], [3.377, 8.984, 21.783], [6.922, 3.924, 19.61], [8.656, 0.726, 15.665], [6.878, 5.104, 23.277], [-0.113, 8.922, 19.715], [8.628, 7.87, 21.509], [6.453, 6.092, 15.211], [7.317, 0.044, 17.016], [5.127, 2.62, 21.505], [-0.115, 5.105, 23.28], [1.623, 1.145, 22.891], [8.313, 1.6, 18.006], [4.295, -0.024, 17.929], [7.074, 4.514, 13.732], [5.757, 3.522, 14.959], [-0.122, 8.986, 21.785], [-0.128, -0.149, 23.26], [8.63, 6.402, 22.905], [6.56, 7.122, 16.98], [6.876, 3.738, 21.802], [5.614, 0.702, 16.14], [3.374, 2.293, 23.32], [-0.119, 7.548, 23.318], [9.586, 5.397, 10.164], [10.113, 3.772, 13.653], [4.926, 4.906, 15.956], [0.182, 1.124, 19.466], [8.91, 0.689, 19.541], [8.298, 8.721, 16.326], [9.901, 7.833, 14.037], [8.633, 3.587, 14.781], [1.481, 5.313, 17.412], [7.002, 9.092, 13.883], [0.642, 6.743, 14.776], [8.984, 5.226, 12.801], [5.002, 8.505, 12.861], [0.803, 4.963, 14.518], [0.507, 2.518, 14.845], [5.989, 8.803, 13.368], [1.691, 1.225, 14.333], [4.912, 1.854, 14.896], [-0.227, 3.795, 19.699], [0.501, 6.056, 17.58], [3.082, 2.14, 15.108]]}, "run_times": ["melt and quench of 2 cells with the learned potential PET-MAD, 64 runs (165 atoms): 2,053 to 5,381 s each on 4 vCPUs (AMD EPYC, Intel Xeon).", "r²SCAN relaxation, 126 runs (165 atoms): 139 to 1,157 s each on 16 vCPUs (AMD EPYC, Intel Xeon).", "HSE06 single point, 4 runs (165 atoms): 400 to 751 s each on 16 vCPUs (AMD EPYC, Intel Xeon)."]}